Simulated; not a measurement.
{"title": "Electromigration: the electrons' wind on dissolved Sn as it jumps into a vacancy of Ru", "method": "Plane-wave PAW DFT, at 570 eV with a Fermi–Dirac smearing of 0.1 eV and no spin–orbit coupling, in a cell of 72 sites at the cold lattice. r²SCAN relaxed this named jump's ends, from shaken starts, and its path, by a nudged elastic band of five images, and searched its start and top for lower electronic states. Other routes through the crystal weren't searched here. On a spline through that band, and with no further relaxation, 9 images (half of them by symmetry) gave self-consistent Hamiltonians on 6×6×6 k-points, which the program projected on s, p and d orbitals on 2×2×2. The highest energy is that of a parabola through the top three. The wind is from our own script, and not from that program. It sets each Hamiltonian into the infinite crystal, solves for the scattered waves at the Fermi level (broadened by 0.06 eV) to all orders, fills them as a current would with one relaxation time for all, and sums their work on the atom and its yielding neighbours. Between images it interpolates the Hamiltonians by a cubic, and takes more points of that wherever the force peaks. PBEsol, RPBE and LAK take the same path, scaled to each one's own volume of the crystal, and start from the same spin state. This is a jump in the bulk, whereas atoms in a thin line mostly move along its boundaries and faces. LAK's energies aren't given.", "our tests": "From cells of 64 sites to ones of 108 or 125, r²SCAN's K changed by 1 to 11% for the own atoms of Al, Cu and Mo, by 9 µΩ·cm (over half of a value near zero) for Rh's, and by 40% for Ni in NiAl. From about 100 sites to twice as many, it changed by 7% for that jump and by 4% for one of Al in CuAl2. Twice as many images changed it by 2% or less for Mn in Cu and Nb in Al3Nb, by 3 and 12 µΩ·cm (17% and nearly all, of values near zero) for Ir in IrAl and Rh in RhSi, and by 6 to 48% for Co in Cu, Rh, Ir, W and Co2Si, whose electronic state seems to switch on the way. A band of 11 images changed it by at most 5% in five crooked jumps, and twice the broadening raised Mo's by 11%. On unrelaxed jumps in PBEsol, a rough second route through the program's own linear response gave the force at the top within about 15% in Cu and Al and 35% in Mo. The single relaxation time is untested, and matters most where electrons and holes nearly cancel.", "lab check": "This method missed its lab check. Against 14 firmly measured effective charges times resistivities, nearly all in noble or simple metals, the main method had the wrong sign in 1 (sodium, whose cold cell distorted), and erred by a factor of 1.7 on average, with a wrong sign counted as tenfold. Against 14 less certain ones it had the wrong sign in 4, and the factor was 3.3. In transition metals its sign was wrong in 3 of 4. Most measurements include the direct force, and laboratories differ severalfold. We found none for Ru, Mo, Rh, Ir, W or a compound.", "host": {"formula": "Ru", "structure": "hcp", "space group": "P6_3/mmc (194)", "a, b and c in r²SCAN, Å": [2.705, 2.705, 4.264]}, "jump": {"sites": "from the Ru site to another", "length, Å": 2.7, "in units of a, b and c": [1.0, 1.0, 0.0], "its path, in r²SCAN": "With its copies this jump leads only within layers."}, "result": {"about": "K is the current's work over the whole jump, divided by the jump's length, the charge e and the current density. It's negative where the atom is pushed along the electrons' flow, towards the anode, and K over the metal's resistivity is the wind's part of this jump's effective charge Z*. The field's direct force isn't in it. An element's measured Z* combines all the jumps that carry it through the crystal, and a solute's also has the flow of vacancies around it.", "the wind's coefficient K, in µΩ·cm, for a current along the jump": {"r²SCAN": 83, "PBEsol": 82, "RPBE": 85, "LAK": 84}, "K with the Fermi level 0.05 eV lower and higher, in r²SCAN": [84, 82], "direction": "As calculated, with the current along the jump, the wind pushes it against the electrons' flow in each method, and their range is 4% of their mean. K's real sign may be the opposite, since this method often had the wrong sign against the few, uncertain measurements in transition metals.", "the size of its mean force at 10 MA/cm², in r²SCAN, eV/µm": 0.083, "the highest energy over the start, with no current, eV": {"r²SCAN": 0.94, "PBEsol": 0.95, "RPBE": 0.83}, "rates": {"about": "The common logarithm of (kT/h) exp(−E/kT), per second, for this jump once the vacancy is there, with the highest energy as E. The prefactor is assumed, so it may be a power of ten or two off. In our tests, larger cells changed such barriers by up to 7%, or by up to about 2.5 powers of ten at 105 °C.", "105 °C": {"r²SCAN": 0.4, "PBEsol": 0.2, "RPBE": 1.8}, "400 °C": {"r²SCAN": 6.1, "PBEsol": 6.0, "RPBE": 6.9}}}, "along the path, in r²SCAN": {"the atom's progress along the jump at each image, Å": [0.13, 0.42, 0.72, 1.04, 1.35, 1.67, 1.99, 2.29, 2.57], "energy at each image, eV": [0.0, 0.16, 0.51, 0.83, 0.94, 0.83, 0.51, 0.16, 0.0], "K in each stretch between images, µΩ·cm": [116, 98, 81, 76, 76, 80, 98, 117], "its nearest atoms in r²SCAN, Å": {"at the start": ["2 Ru at 2.68", "1 Ru at 2.70", "2 Ru at 2.71", "1 Ru at 2.73", "2 Ru at 2.77", "1 Ru at 2.80", "1 Ru at 2.82", "1 Ru at 2.90"], "at the top": ["1 Ru at 2.46", "2 Ru at 2.52", "1 Ru at 2.58", "2 Ru at 2.90", "2 Ru at 2.91"]}, "the whole defect's resistivity, µΩ·cm per at.%": {"by our script, with Ziman's formula, along the jump": {"at the start": 11.6, "at the middle image": 11.9}, "at the start, as a mean over directions": {"by that formula": 12.3, "by the program's own solver, in r²SCAN": 12.1}}}, "series": ["The electrons' wind on dissolved Sn in conductors for wiring", "The electrons' wind on atoms that jump 2.70 Å into a vacancy of Ru"], "structures, in r²SCAN": {"crystal": {"primitive vectors, Å": [[2.7045, 0.0, 0.0], [-1.3523, 2.3422, 0.0], [0.0, 0.0, 4.2635]], "atoms, Å": ["Ru 0 1.5615 1.0659", "Ru 1.3523 0.7807 3.1976"], "supercell, in primitive vectors": [[2, 4, 0], [-4, -2, 0], [0, 0, 3]]}, "the jump's two sites, Å": [[0.0, 1.5615, 1.0659], [1.3523, 3.9036, 1.0659]], "the atom and its nearest at the start, from its first site": ["Sn 0.062 0.12 0", "Ru -0.001 1.619 2.223", "Ru -0.001 1.619 -2.223", "Ru -1.393 2.395 -0.001", "Ru 1.38 -0.779 2.186", "Ru 1.379 -0.78 -2.186", "Ru 2.787 -0.007 0", "Ru -1.368 -0.802 -2.187", "Ru -1.369 -0.802 2.188", "Ru -2.739 0.007 0.001", "Ru 1.362 -2.383 0", "Ru -1.375 -2.402 0", "Ru 2.673 1.58 2.128", "Ru 2.674 1.579 -2.128", "Ru -2.708 1.558 2.139", "Ru -2.708 1.557 -2.139", "Ru -0.001 -3.117 2.13", "Ru -0.001 -3.117 -2.13", "Ru -0.001 0.002 -4.266", "Ru -0.001 0.003 4.266"], "the atom and its nearest at the top, from its first site": ["Sn 0.795 1.107 0", "Ru 2.922 -0.127 0", "Ru -0.064 1.599 -2.318", "Ru -0.064 1.599 2.318", "Ru -1.439 2.394 0", "Ru 2.694 1.568 2.147", "Ru 2.694 1.567 -2.147", "Ru 1.341 -0.775 2.145", "Ru 1.341 -0.776 -2.146", "Ru 4.068 2.347 0", "Ru 1.355 -2.353 0", "Ru 1.372 3.873 2.134", "Ru 1.372 3.873 -2.134", "Ru -1.317 -0.785 -2.135", "Ru -1.318 -0.785 2.135", "Ru 0.03 4.663 -0.001", "Ru -2.672 -0.015 0", "Ru 2.733 4.698 0", "Ru -1.35 -2.373 0"]}, "run_times": ["r²SCAN relaxation of the perfect crystal (2 atoms): 9 s on 8 vCPUs (AMD EPYC).", "r²SCAN relaxations and nudged elastic band in the DFT code (71 atoms): 16,045 s on 16 vCPUs (Intel Xeon).", "r²SCAN single points along a jump, with their models in local orbitals, in the DFT code (71 atoms): 1,942 s on 16 vCPUs (AMD EPYC).", "PBEsol stresses of the perfect crystal, for its volume, in the DFT code (2 atoms): 14 s on 8 vCPUs (AMD EPYC).", "PBEsol single points along a jump, with their models in local orbitals, in the DFT code (71 atoms): 1,532 s on 16 vCPUs (AMD EPYC).", "RPBE stresses of the perfect crystal, for its volume, in the DFT code (2 atoms): 15 s on 8 vCPUs (AMD EPYC).", "RPBE single points along a jump, with their models in local orbitals, in the DFT code (71 atoms): 2,299 s on 16 vCPUs (Intel Xeon 6975P-C).", "LAK stresses of the perfect crystal, for its volume, in the DFT code (2 atoms): 19 s on 8 vCPUs (AMD EPYC).", "LAK single points along a jump, with their models in local orbitals, in the DFT code (71 atoms): 4,471 s on 16 vCPUs (Intel Xeon).", "r²SCAN residual resistivity in the DFT code (71 atoms): 570 s on 16 vCPUs (Intel Xeon 6975P-C)."]}